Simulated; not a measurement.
{"formula": "CrSe2", "space_group": "R3m", "property": "magnetic ordering temperature, exchange couplings and magnons", "method": {"name": "r²SCAN linear response, with a classical Monte Carlo", "program": "The DFT code and UppASD 6.0.2", "known_error": "On insulators it came within a fifth of the measured ordering temperature for 10 of 16 in our first test, but within a quarter for only 3 of 11 in a second, where it gave 0.5 to 5 times the measured one."}, "notes": ["These values belong to the calculated collinear order, which may well not be the real one, and another order would have others.", "The spins are turned slightly, with all the electrons free to relax, and the energy is mapped on E = −Σ J e·e over pairs of unit vectors, so a positive J favours parallel spins.", "The response is on a k-mesh of 120 points, with 132 empty bands and a smearing of 0.05 eV.", "The model leaves out anisotropy, which can hold a collinear order against a small gain.", "The Curie–Weiss temperature is much rougher than an ordering temperature, and can have the wrong sign where couplings compete.", "A coupling's neighbours are the number of such pairs that an atom of its first site has, on average.", "With the same couplings, quantum spins S would have mean-field and Curie–Weiss temperatures (S + 1)/S times as large as these classical ones.", "For Cr, Mn, Fe and Ni, r²SCAN's couplings are about 1.1 to 1.7 times too strong (judging by Alaei et al., arXiv:2504.15764). Classical spins order too low, which partly hides that in the temperature.", "The remaining notes are on the crystal's structure and ground state.", "Without a U, the gap in r²SCAN+rVV10 of a compound with moments on an open d shell can be several times too narrow.", "r²SCAN+rVV10 can choose the wrong magnetic order, or give one to a crystal that really has none."], "caution": "Some of these results are doubtful; see the notes after them.", "structure": {"cell": {"a": 3.302, "c": 19.253}, "sites": [["Cr", "3a", 0, 0, 0], ["Se", "3a", 0, 0, 0.252], ["Se", "3a", 0, 0, 0.4148]], "relaxed_in": "r²SCAN+rVV10", "starting_structure": "a guess, made by putting other elements into another crystal's structure, and relaxing or resizing it with learned potentials"}, "values": {"neel_temperature_K": null, "mean_field_temperature_K": null, "curie_weiss_temperature_K": -896, "model_keeps_the_order": false, "magnon_bandwidth_meV": null, "mean_spins_with_what_they_induce_μB": {"Cr": 1.64}, "chief_couplings": [{"pair": "Cr–Cr", "distance_Å": 3.3, "neighbours": 2, "spins": "opposed", "J_meV": -68.9}, {"pair": "Cr–Cr", "distance_Å": 3.3, "neighbours": 4, "spins": "half opposed", "J_meV": -16.3}, {"pair": "Cr–Cr", "distance_Å": 5.72, "neighbours": 2, "spins": "opposed", "J_meV": -16.3}, {"pair": "Cr–Cr", "distance_Å": 5.72, "neighbours": 4, "spins": "parallel", "J_meV": 0.4}, {"pair": "Cr–Cr", "distance_Å": 6.6, "neighbours": 2, "spins": "opposed", "J_meV": 13.5}, {"pair": "Cr–Cr", "distance_Å": 6.6, "neighbours": 2, "spins": "parallel", "J_meV": -4.0}, {"pair": "Cr–Cr", "distance_Å": 6.6, "neighbours": 2, "spins": "opposed", "J_meV": 0.8}, {"pair": "Cr–Cr", "distance_Å": 8.16, "neighbours": 12, "spins": "half opposed", "J_meV": -0.4}, {"pair": "Cr–Cr", "distance_Å": 8.74, "neighbours": 12, "spins": "33% opposed", "J_meV": {"from": -3.4, "to": 1.6}}]}, "ground_state": {"method": "r²SCAN+rVV10", "program": "dft", "energy_above_hull_meV_per_atom": 151, "magnetic_order": "antiferromagnetic", "kind_of_order_is_decided_in_this_method": false}, "notes_on_the_results": {"notes": ["In this calculation it is an insulator, with a gap of 0.42 eV. That is judged on a k-mesh, between whose points so narrow a gap may close.", "All of one atom's couplings add up to: Cr +168 meV. In such a sum each counts as positive where it favours this order. The model fades them out between 7 and 14 Å, and each sum is of the faded ones, though the chief couplings are given whole. Pairs that the crystal's symmetry relates have different couplings in this order, which no Heisenberg model on a rigid lattice would give. One cause may be that the order strains the cell, so that the pairs' lengths differ from those listed by up to 0.06 Å. The couplings are therefore averaged, and then add up to: Cr +46.4 meV. In the model, parallel spins lie 139 meV per spin above this order, with the structure held.", "Cooled in UppASD, the model ends in another collinear order, 30 meV per spin below this order. That gain is 56.6% of the cooled state's energy. In that state the Cr–Cr pairs at 3.30 Å that are opposed in this order have a mean cosine of 0.00, and the Cr–Cr pairs at 3.30 Å that are parallel in this order have a mean cosine of −1.00. That is for the averaged couplings. With those that were calculated, a small turn lowers this order's energy.", "In a classical Monte Carlo (UppASD) the cooled state orders at 190 K, against 414 K in mean field. Since that state isn't the collinear order that was calculated, neither of its temperatures is given as a value. Couplings from small turns may not hold so far from the calculated order, so they suggest only that turning some spins would lower it. In one direction its order has next to no stiffness, since its layers or chains are hardly coupled or since couplings cancel, and a lone layer or chain of such spins never quite orders. So the Monte Carlo's figure is only an estimate: the temperature at which the order spreads across the finite sample that was simulated, or across one of its layers. Whether and where the real crystal orders would depend on its anisotropy and on quantum fluctuations, which are left out.", "The remaining notes are on the crystal's structure and ground state.", "Another structure of this formula, one from the Materials Project in space group P-3m1, lies 107 meV per atom below the crystal.", "The magnetic order is undecided, since the states that were compared may fill their orbitals differently.", "In its magnetic order, a distortion strains the crystal by up to 0.8% and shifts atoms by up to 0.01 Å, which is averaged out in the structure that is given."]}, "run_times": {"this_property": ["r²SCAN single point (12 atoms, 60 k-points, spin-polarised, light settings): 6 s on 16 vCPUs (AMD EPYC).", "r²SCAN single point with exchange couplings (12 atoms, 120 k-points, spin-polarised): 13 min on 16 vCPUs (AMD EPYC).", "UppASD, classical Heisenberg Monte Carlo temperature scan with the model's ground state (4 spins and 368 couplings per cell, supercells of some thousands of spins): 48 s on 16 vCPUs (AMD EPYC).", "Together these used 3.7 vCPU-hours."]}}